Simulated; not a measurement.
{"material": "monolayer WSSe (Se side down) on TaSe₂", "family": "contacts to monolayer semiconductors", "design": {"channel": "Se-down-WSSe", "contact": "TaSe2", "face": null}, "system": "monolayer WSSe (Se side down) on TaSe₂", "channel": "WSSe (Se side down)", "contact": "TaSe₂", "contact_structure": "2H", "contact_face": "(0001)", "method": "One unstrained sheet on a slab of the contact, relaxed in r²SCAN+rVV10 by our DFT code, with 0.1 eV of Gaussian smearing, from a structure that the learned potential PET-MAD had chosen and relaxed. The free sheet's HSE06 band edges, with spin–orbit shifts from r²SCAN in VASP, are placed by the electrostatic potential at the sheet's innermost atoms. The values are the cells' weighted mean.", "check_against_measurements": {"summary": "Against published spectra of 18 monolayers on clean conductors (such as those of Bruix et al.), hole barriers were 0.20 eV off (root mean square, and 0.64 at worst), and the change from one channel to another 0.13 eV off, while three monolayer transistors' electron barriers (Xing et al. and Liu et al.) were 0.16 to 0.63 eV under the calculated ones. The change from one contact to another is much less sure: in those spectra it was 0.23 eV off, no better than predicting no change (0.20), and in devices, mostly of thicker flakes that were calculated as one sheet, it was 0.34 eV off against 0.42, a gain that rests on one laboratory's series, with only 5 of 14 large calculated changes measured at half their size or more. One more measured contact gave no result, as its relaxation didn't settle. A later comparison, with one spectrum each of MoSSe, WSSe, PtTe₂, phosphorene, arsenene and PbI₂ (such as that of Sakano et al.), was worse: their hole barriers were 0.38 eV off (0.73 for phosphorene), and a change of channel 0.41 eV, against 0.73 for predicting none. Beyond those, only the dichalcogenides of Mo and W, PtSe₂, InSe and GaSe were compared. The other properties, the metallic compounds and most of the other contacts weren't.", "properties": {"electron barrier": {"bar": "missed, with an error of 0.23 eV in a change of contact in spectra, against 0.20 for predicting no change, though it met the bar in devices and, over all the spectra, for a change of channel", "least_change_taken_as_resolved": "0.45 eV"}, "hole barrier": {"bar": "missed, with an error of 0.23 eV in a change of contact in spectra, against 0.20 for predicting no change, though it met the bar in devices and, over all the spectra, for a change of channel", "least_change_taken_as_resolved": "0.45 eV"}}, "failed": {"a barrier's change between two contacts, against spectra": "an error in a change of 0.23 eV, against a bar of 0.40 and 0.20 for predicting no change, though it beat that against devices"}}, "limits": "This is an ideal, clean and static contact to an undoped sheet, unlike a metal that is evaporated straight onto one. The free sheet's edges are moved rigidly, which leaves out the contact's screening of the gap and the mixing of their states. Barriers read from transistors can be far lower. Only pure Fe, Co and Ni have spin, and no charge density wave is looked for, though a contact's free top layer can relax into one. The sheet can shift one thin slab's work function by up to about 0.3 eV.", "notes": ["its edges are moved with the potential at its middle, so once carriers enter a band that lies on one side, the barriers can be off by about 0.3 eV"], "definitions": "The electron barrier is the sheet's conduction edge less the Fermi level, and the hole barrier the Fermi level less its valence edge. The spacing is between the two facing planes of atoms. The work of separation parts the two without letting either relax.", "free_sheet": {"structure": "Janus 2H", "lattice_A": [3.233, 3.233], "ionisation_energy_eV": 5.216, "electron_affinity_eV": 3.286}, "values": {"electron_barrier_eV": 1.937, "hole_barrier_eV": -0.007, "work_function_of_slab_underside_eV": 5.587, "vacuum_level_change_on_adding_sheet_eV": 0.357, "rigid_work_of_separation_J_per_m2": 0.303, "spacing_between_outer_planes_A": 3.46}, "cells": [{"contact_thickness": "2 layers", "contact_strains": [0.0407, -0.0365], "area_A2": 144.83, "weight": 1, "values": {"electron_barrier_eV": 1.937, "hole_barrier_eV": -0.007, "work_function_of_slab_underside_eV": 5.587, "vacuum_level_change_on_adding_sheet_eV": 0.357, "rigid_work_of_separation_J_per_m2": 0.303, "spacing_between_outer_planes_A": 3.46}, "largest_force_eV_per_A": 0.01, "structure_from_learned_potential": {"cell_A": [[-3.233, 11.199, 0.0], [-12.932, 0.0, 0.0], [0.0, 0.0, 30.632]], "symbols": ["W", "S", "Se", "W", "S", "Se", "W", "S", "Se", "W", "S", "Se", "W", "S", "Se", "W", "S", "Se", "W", "S", "Se", "W", "S", "Se", "W", "S", "Se", "W", "S", "Se", "W", "S", "Se", "W", "S", "Se", "W", "S", "Se", "W", "S", "Se", "W", "S", "Se", "W", "S", "Se", "Se", "Se", "Se", "Se", "Se", "Se", "Se", "Se", "Se", "Se", "Se", "Se", "Se", "Se", "Ta", "Ta", "Ta", "Ta", "Ta", "Ta", "Ta", "Ta", "Ta", "Ta", "Ta", "Ta", "Ta", "Ta", "Se", "Se", "Se", "Se", "Se", "Se", "Se", "Se", "Se", "Se", "Se", "Se", "Se", "Se", "Se", "Se", "Se", "Se", "Se", "Se", "Se", "Se", "Se", "Se", "Se", "Se", "Se", "Se", "Ta", "Ta", "Ta", "Ta", "Ta", "Ta", "Ta", "Ta", "Ta", "Ta", "Ta", "Ta", "Ta", "Ta", "Se", "Se", "Se", "Se", "Se", "Se", "Se", "Se", "Se", "Se", "Se", "Se", "Se", "Se"], "positions_A": [[-15.244, 7.132, 22.081], [-15.25, 8.995, 23.616], [-15.245, 9.002, 20.386], [-16.864, 9.931, 22.084], [-16.868, 11.794, 23.623], [-16.862, 11.808, 20.398], [-18.481, 12.735, 22.092], [-18.481, 14.601, 23.621], [-18.468, 14.603, 20.395], [-20.093, 15.532, 22.084], [-20.094, 17.399, 23.611], [-20.088, 17.395, 20.381], [-12.008, 7.131, 22.092], [-12.011, 8.997, 23.622], [-12.009, 8.996, 20.393], [-13.631, 9.928, 22.091], [-13.63, 11.791, 23.629], [-13.634, 11.798, 20.404], [-15.248, 12.731, 22.103], [-15.246, 14.599, 23.632], [-15.238, 14.599, 20.411], [-16.86, 15.536, 22.097], [-16.863, 17.403, 23.621], [-16.848, 17.399, 20.393], [-8.772, 7.129, 22.089], [-8.774, 8.997, 23.617], [-8.776, 8.995, 20.388], [-10.394, 9.928, 22.089], [-10.392, 11.792, 23.624], [-10.4, 11.794, 20.394], [-12.013, 12.724, 22.101], [-12.005, 14.594, 23.629], [-12.013, 14.586, 20.406], [-13.624, 15.529, 22.105], [-13.622, 17.401, 23.626], [-13.618, 17.39, 20.402], [-5.544, 7.129, 22.078], [-5.547, 8.994, 23.611], [-5.547, 9.0, 20.383], [-7.162, 9.932, 22.083], [-7.163, 11.795, 23.618], [-7.162, 11.803, 20.389], [-8.78, 12.729, 22.089], [-8.774, 14.596, 23.618], [-8.777, 14.591, 20.39], [-10.392, 15.526, 22.091], [-10.388, 17.397, 23.616], [-10.393, 17.386, 20.388], [-0.134, 0.012, 16.853], [-2.686, 2.403, 16.86], [-6.153, 1.617, 16.862], [-9.608, 0.823, 16.847], [-1.766, 5.605, 16.865], [-5.234, 4.816, 16.872], [-8.7, 4.025, 16.847], [-12.156, 3.21, 16.837], [-4.3, 8.015, 16.873], [-7.779, 7.22, 16.864], [-11.243, 6.414, 16.851], [-6.844, 10.411, 16.866], [-10.312, 9.618, 16.86], [-13.766, 8.816, 16.862], [-13.651, 1.89, 15.194], [-3.26, 4.293, 15.212], [-6.718, 3.499, 15.205], [-10.181, 2.699, 15.187], [-15.264, 7.495, 15.213], [-5.797, 6.7, 15.216], [-9.264, 5.905, 15.196], [-12.73, 5.099, 15.194], [-4.872, 9.894, 15.21], [-8.338, 9.101, 15.205], [-11.801, 8.301, 15.198], [-4.181, 1.094, 15.206], [-7.638, 0.299, 15.197], [-14.334, 10.695, 15.198], [-0.151, 0.008, 13.545], [-2.696, 2.416, 13.549], [-6.15, 1.619, 13.547], [-9.615, 0.814, 13.538], [-1.777, 5.615, 13.551], [-5.231, 4.82, 13.556], [-8.69, 4.021, 13.541], [-12.164, 3.215, 13.537], [-4.308, 8.012, 13.558], [-7.766, 7.219, 13.55], [-11.239, 6.419, 13.541], [-6.845, 10.414, 13.55], [-10.309, 9.616, 13.544], [-13.779, 8.811, 13.548], [-2.001, 0.533, 10.318], [-4.542, 2.933, 10.318], [-8.006, 2.133, 10.318], [-11.469, 1.333, 10.318], [-3.618, 6.133, 10.318], [-7.082, 5.333, 10.318], [-10.546, 4.533, 10.318], [-14.01, 3.733, 10.318], [-6.158, 8.533, 10.318], [-9.622, 7.733, 10.318], [-13.086, 6.933, 10.318], [-8.698, 10.933, 10.318], [-12.162, 10.133, 10.318], [-2.694, 9.333, 10.318], [-13.471, 1.867, 8.665], [-3.079, 4.266, 8.665], [-6.543, 3.466, 8.665], [-10.007, 2.666, 8.665], [-15.087, 7.466, 8.665], [-5.619, 6.666, 8.665], [-9.083, 5.866, 8.665], [-12.547, 5.066, 8.665], [-4.696, 9.866, 8.665], [-8.159, 9.066, 8.665], [-11.623, 8.266, 8.665], [-4.003, 1.067, 8.665], [-7.467, 0.267, 8.665], [-14.164, 10.666, 8.665], [-2.001, 0.533, 7.0], [-4.542, 2.933, 7.0], [-8.006, 2.133, 7.0], [-11.469, 1.333, 7.0], [-3.618, 6.133, 7.0], [-7.082, 5.333, 7.0], [-10.546, 4.533, 7.0], [-14.01, 3.733, 7.0], [-6.158, 8.533, 7.0], [-9.622, 7.733, 7.0], [-13.086, 6.933, 7.0], [-8.698, 10.933, 7.0], [-12.162, 10.133, 7.0], [-2.694, 9.333, 7.0]]}, "structure_after_dft": {"cell_A": [[-3.233, 11.199, 0.0], [-12.932, 0.0, 0.0], [0.0, 0.0, 30.632]], "symbols": ["W", "S", "Se", "W", "S", "Se", "W", "S", "Se", "W", "S", "Se", "W", "S", "Se", "W", "S", "Se", "W", "S", "Se", "W", "S", "Se", "W", "S", "Se", "W", "S", "Se", "W", "S", "Se", "W", "S", "Se", "W", "S", "Se", "W", "S", "Se", "W", "S", "Se", "W", "S", "Se", "Se", "Se", "Se", "Se", "Se", "Se", "Se", "Se", "Se", "Se", "Se", "Se", "Se", "Se", "Ta", "Ta", "Ta", "Ta", "Ta", "Ta", "Ta", "Ta", "Ta", "Ta", "Ta", "Ta", "Ta", "Ta", "Se", "Se", "Se", "Se", "Se", "Se", "Se", "Se", "Se", "Se", "Se", "Se", "Se", "Se", "Se", "Se", "Se", "Se", "Se", "Se", "Se", "Se", "Se", "Se", "Se", "Se", "Se", "Se", "Ta", "Ta", "Ta", "Ta", "Ta", "Ta", "Ta", "Ta", "Ta", "Ta", "Ta", "Ta", "Ta", "Ta", "Se", "Se", "Se", "Se", "Se", "Se", "Se", "Se", "Se", "Se", "Se", "Se", "Se", "Se"], "positions_A": [[-15.239, 7.127, 22.002], [-15.245, 8.991, 23.535], [-15.244, 8.996, 20.305], [-16.861, 9.928, 22.005], [-16.867, 11.789, 23.547], [-16.863, 11.806, 20.323], [-18.479, 12.733, 22.016], [-18.479, 14.599, 23.546], [-18.466, 14.603, 20.321], [-20.092, 15.529, 22.007], [-20.091, 17.397, 23.532], [-20.085, 17.391, 20.299], [-12.0, 7.127, 22.012], [-12.003, 8.994, 23.537], [-12.005, 8.989, 20.305], [-13.625, 9.921, 22.009], [-13.626, 11.782, 23.549], [-13.636, 11.792, 20.324], [-15.245, 12.726, 22.027], [-15.241, 14.594, 23.558], [-15.237, 14.594, 20.336], [-16.854, 15.532, 22.024], [-16.856, 17.403, 23.543], [-16.844, 17.392, 20.315], [-8.766, 7.126, 22.006], [-8.769, 8.994, 23.532], [-8.772, 8.991, 20.299], [-10.388, 9.923, 22.002], [-10.388, 11.785, 23.539], [-10.399, 11.79, 20.306], [-12.01, 12.717, 22.019], [-12.0, 14.586, 23.55], [-12.013, 14.581, 20.327], [-13.62, 15.523, 22.028], [-13.614, 17.398, 23.546], [-13.614, 17.382, 20.321], [-5.539, 7.127, 21.997], [-5.545, 8.992, 23.529], [-5.543, 8.998, 20.299], [-7.158, 9.929, 21.999], [-7.164, 11.791, 23.536], [-7.16, 11.804, 20.307], [-8.779, 12.725, 22.006], [-8.773, 14.591, 23.538], [-8.776, 14.59, 20.307], [-10.389, 15.521, 22.011], [-10.383, 17.393, 23.534], [-10.389, 17.382, 20.306], [-0.06, 0.057, 16.859], [-2.645, 2.471, 16.861], [-6.057, 1.661, 16.869], [-9.551, 0.863, 16.867], [-1.748, 5.677, 16.842], [-5.22, 4.892, 16.811], [-8.656, 4.11, 16.845], [-12.11, 3.268, 16.761], [-4.229, 8.079, 16.854], [-7.768, 7.304, 16.853], [-11.202, 6.498, 16.834], [-6.766, 10.468, 16.924], [-10.261, 9.676, 16.824], [-13.712, 8.89, 16.928], [-13.648, 1.858, 15.18], [-3.196, 4.321, 15.197], [-6.734, 3.462, 15.197], [-10.027, 2.684, 15.176], [-15.13, 7.637, 15.203], [-5.776, 6.858, 15.211], [-9.221, 5.969, 15.182], [-12.7, 5.219, 15.176], [-4.856, 9.998, 15.202], [-8.225, 9.246, 15.197], [-11.838, 8.395, 15.188], [-4.062, 1.075, 15.193], [-7.586, 0.411, 15.19], [-14.271, 10.708, 15.19], [-0.072, 0.051, 13.518], [-2.652, 2.484, 13.522], [-6.057, 1.666, 13.525], [-9.556, 0.852, 13.502], [-1.757, 5.688, 13.547], [-5.218, 4.899, 13.599], [-8.645, 4.106, 13.521], [-12.113, 3.271, 13.581], [-4.234, 8.077, 13.563], [-7.746, 7.301, 13.544], [-11.191, 6.5, 13.531], [-6.761, 10.467, 13.476], [-10.252, 9.673, 13.568], [-13.724, 8.884, 13.466], [-2.001, 0.533, 10.425], [-4.542, 2.933, 10.425], [-8.006, 2.133, 10.425], [-11.469, 1.333, 10.425], [-3.618, 6.133, 10.425], [-7.082, 5.333, 10.425], [-10.546, 4.533, 10.425], [-14.01, 3.733, 10.425], [-6.158, 8.533, 10.425], [-9.622, 7.733, 10.425], [-13.086, 6.933, 10.425], [-8.698, 10.933, 10.425], [-12.162, 10.133, 10.425], [-2.694, 9.333, 10.425], [-13.471, 1.867, 8.77], [-3.079, 4.266, 8.77], [-6.543, 3.466, 8.77], [-10.007, 2.666, 8.77], [-15.087, 7.466, 8.77], [-5.619, 6.666, 8.77], [-9.083, 5.866, 8.77], [-12.547, 5.066, 8.77], [-4.696, 9.866, 8.77], [-8.159, 9.066, 8.77], [-11.623, 8.266, 8.77], [-4.003, 1.067, 8.77], [-7.467, 0.267, 8.77], [-14.164, 10.666, 8.77], [-2.001, 0.533, 7.104], [-4.542, 2.933, 7.104], [-8.006, 2.133, 7.104], [-11.469, 1.333, 7.104], [-3.618, 6.133, 7.104], [-7.082, 5.333, 7.104], [-10.546, 4.533, 7.104], [-14.01, 3.733, 7.104], [-6.158, 8.533, 7.104], [-9.622, 7.733, 7.104], [-13.086, 6.933, 7.104], [-8.698, 10.933, 7.104], [-12.162, 10.133, 7.104], [-2.694, 9.333, 7.104]]}}], "notes_on_the_results": {"notes": ["the contact's top layer has distorted, by up to 0.13 Å, as in a charge density wave that fits this cell or by the sheet's pull, while the slab's bottom was held flat, so the barriers and the step in the vacuum level include any change that this makes in the contact", "the sheet is polar, so its ionisation energy and affinity are those of the side that faces the contact; on the free sheet's far side the vacuum level differs from that side's by +0.71 eV, in r²SCAN", "in the slab's own method the sheet's valence edge lies at −0.09 eV from the Fermi level, so with 0.1 eV of smearing holes enter that band and hold the Fermi level there; the hole barrier uses HSE06's edge with its spin–orbit shift, which lies at +0.10 eV from that one"]}, "run_times": ["starting structure from the learned potential PET-MAD (132 atoms): 62 s on 16 vCPUs (AMD EPYC).", "r²SCAN+rVV10 relaxation in our DFT code (132 atoms): 4,686 s on 60 vCPUs (Intel Xeon).", "r²SCAN+rVV10 single point in our DFT code (132 atoms): 401 s on 60 vCPUs (Intel Xeon).", "r²SCAN+rVV10 single points on the whole and its two parts in our DFT code (132 atoms): 490 s on 60 vCPUs (AMD EPYC)."]}